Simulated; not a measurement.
{"material": "amorphous SiO₂/largely crystalline HfO₂ with an oxide layer of 75% Zr and 25% Ca", "family": "dipole layers between amorphous silica and largely crystalline hafnia", "design": {"dopant": "Zr", "codopant": "Ca", "share": 25}, "added_cations_1e14_per_cm2": {"Ca": 1.81, "Zr": 5.44}, "method": "Learned potentials made this structure. NEP89 quenched the two films, and PET-MAD relaxed them, and then, with every mass set to 25 u, melted the middle of the stack at 5000 K, held it at 3200 K for 4.5 ps, cooled it to 1400 K in 9 ps and then to 100 K, and relaxed it. r²SCAN at 500 eV (PAW, Γ point, dipole correction) then relaxed it for up to 12 steps, towards 0.12 eV/Å. Atoms tagged 0 stayed where the potentials put them, and those tagged 2 moved as one body. The undoped stacks' and crystalline oxides' values were calculated beforehand in the DFT code, with the same PAW files. A threshold shift is the vacuum step of a blank, which is the same stack with a layer of HfO₂, less this stack's.", "check_against_measurements": "This method missed its check: for six elements, differences between mean shifts were 0.32 V off, where 0.25 was allowed and predicting no change gives 0.44. That supports a large change's direction, and not its size. The other quantities are unchecked. No measured shift was compared for Ca. No measured shift was compared for Zr.", "limits": "There is no silicon channel, gate metal or fixed charge, and the layer was put at the interface by hand. The potentials have no explicit long-range electrostatics. PET-MAD's energies favour large dipoles more than r²SCAN's do, so it probably exaggerates differences between layers. The slab's free faces can set its gap. The melt's height is fixed by an assumed volume for each oxide, which the added thickness mostly repeats.", "note": "This is one small glass. Its step scatters from glass to glass by 0.6 to 1.2 V, depending on the layer, so only the mean of many is a prediction. A state's shares are as the DFT code divides it among the atoms, and another division would give other shares.", "zero_of_the_shifts": "The blank only adds HfO₂ to HfO₂, which should shift nothing, yet its vacuum step lies 0.26 ± 0.05 V from that of the stack with no layer, for an unknown cause. So the zero of these shifts is unsure by about that much, and those from the blank were mostly more negative than the measured ones.", "threshold_shift_of_all_cells_V": {"mean": -0.308, "standard_error": 0.065, "cells": 126, "mean_from_the_stack_with_no_layer": -0.053}, "r2SCAN": {"vacuum_step_hafnia_less_silica_eV": -0.61, "slab_gap_eV": 4.251, "highest_filled_state_shares": {"O": 0.93, "Si": 0.03, "Hf": 0.01, "Ca": 0.02, "Zr": 0.0}, "lowest_empty_state_shares": {"O": 0.32, "Si": 0.04, "Hf": 0.0, "Ca": 0.0, "Zr": 0.64}, "threshold_shift_V": -0.535, "largest_force_left_eV_per_angstrom": 0.06, "dopants": {"Ca": {"effective_coordination_number": 4.11, "oxygen_bond_angstrom": 2.337, "share_of_its_oxygens_on_Si": 0.6, "share_of_its_oxygens_on_Hf": 0.3}, "Zr": {"effective_coordination_number": 4.44, "oxygen_bond_angstrom": 2.017, "share_of_its_oxygens_on_Si": 0.61, "share_of_its_oxygens_on_Hf": 0.3}}, "Si_O_Si_bridges": 40, "oxygens_on_one_Si": 16, "O_O_bonds": 0}, "structure_from_the_learned_potentials": {"cell_angstrom": [10.5, 10.5, 29.0], "elements": "O O O O O O O O O Si O O Si Si O Si Si Si O O O O O O O Si O O O O O Si O O O O O O O O O O Si Si Si O Si O O O Si O O O Si Si O O Si Si Si O Si O Si Si O O Si O Si Si O Hf O O Hf Hf Hf O O Hf Hf O O O O Hf O O O O Hf Hf Hf Hf Hf O O O O Hf Hf O O O Hf O Hf O O O Hf Hf O O Hf O O Hf O Hf O O O Hf Hf O O O O O O Hf O O O O O O O O O O O O O O Ca Zr O O O O Zr O Zr O O O O Zr O Zr Ca Zr", "tags": "0110111011010100010100100010011100100001110011011111110100010000010011112111221212211112112211111122211222221222112122222212122111112212221211111111111111111111111111", "positions_angstrom": [[2.528, 2.356, 7.764], [3.841, 9.2, 8.842], [10.109, 9.309, 11.021], [9.384, 2.866, 5.491], [5.177, 2.619, 12.646], [0.136, 3.805, 11.8], [6.626, 0.057, 10.783], [5.701, 1.542, 8.149], [4.376, 2.225, 10.204], [2.328, 8.806, 9.348], [9.777, 0.232, 5.761], [2.38, 8.413, 10.898], [1.121, 2.605, 8.538], [7.86, 1.11, 10.934], [4.651, 5.591, 5.222], [5.046, 5.304, 8.376], [5.757, 1.38, 6.537], [10.164, 10.144, 9.598], [10.267, 6.33, 7.577], [8.783, 0.194, 18.201], [6.161, 8.542, 7.879], [0.676, 4.146, 8.382], [9.192, 8.298, 13.454], [8.3, 8.687, 6.21], [2.06, 7.514, 8.362], [2.782, 2.344, 6.146], [2.63, 2.669, 12.127], [6.246, 7.569, 5.436], [6.214, 5.723, 7.344], [7.141, 2.433, 10.312], [1.261, 10.033, 9.177], [10.041, 5.28, 11.427], [2.756, 3.814, 5.458], [6.211, 10.37, 6.062], [8.323, 0.882, 12.472], [10.495, 1.789, 7.697], [9.468, 9.701, 8.216], [2.093, 6.323, 6.052], [4.251, 1.66, 5.923], [4.112, 0.294, 11.785], [1.208, 2.158, 10.055], [5.403, 8.469, 10.766], [6.706, 8.83, 6.382], [8.045, 3.649, 6.078], [4.029, 1.933, 11.744], [6.325, 3.222, 14.992], [3.29, 5.213, 6.04], [5.768, 9.527, 13.208], [8.795, 5.747, 12.377], [4.838, 6.632, 9.315], [5.008, 3.336, 14.136], [5.651, 4.141, 9.269], [1.674, 0.092, 18.273], [3.203, 4.648, 16.379], [1.117, 7.121, 7.091], [1.589, 9.981, 15.434], [1.428, 1.684, 5.497], [7.371, 4.934, 5.25], [9.78, 4.975, 8.343], [1.083, 2.498, 11.632], [6.162, 5.963, 5.739], [6.855, 2.518, 6.101], [9.676, 9.382, 6.645], [8.59, 4.231, 7.518], [10.389, 1.69, 6.065], [5.129, 8.264, 9.125], [3.717, 4.89, 7.57], [0.492, 8.458, 6.4], [5.458, 9.871, 11.672], [9.419, 5.271, 9.904], [5.757, 2.523, 9.451], [8.482, 6.816, 13.567], [3.541, 9.086, 23.778], [3.724, 4.198, 18.386], [2.681, 2.362, 17.739], [7.062, 5.499, 20.127], [1.792, 2.685, 23.348], [1.793, 7.934, 23.346], [10.331, 4.274, 18.117], [7.044, 6.645, 23.715], [10.345, 5.443, 20.12], [3.541, 5.27, 22.248], [5.292, 7.934, 23.347], [5.346, 0.317, 18.034], [3.524, 7.149, 13.114], [3.598, 0.204, 20.013], [8.885, 8.179, 17.796], [0.046, 0.021, 22.247], [0.458, 3.809, 16.306], [1.155, 1.022, 15.402], [0.04, 3.836, 23.772], [5.291, 9.401, 21.959], [1.907, 1.628, 19.61], [5.325, 1.601, 19.654], [5.441, 6.811, 19.644], [10.444, 9.528, 18.487], [7.048, 4.162, 18.53], [7.003, 0.225, 20.047], [0.043, 6.646, 23.714], [3.544, 1.396, 23.721], [1.793, 4.15, 21.956], [7.038, 9.449, 18.321], [3.526, 9.614, 18.107], [8.795, 9.405, 21.954], [1.794, 1.423, 21.766], [8.796, 6.676, 21.76], [8.792, 2.683, 23.341], [0.043, 9.088, 23.772], [8.822, 1.648, 19.619], [7.04, 3.834, 23.768], [5.289, 1.422, 21.76], [7.044, 1.395, 23.711], [8.866, 6.857, 19.529], [1.631, 6.529, 19.578], [5.292, 6.673, 21.763], [7.046, 2.776, 20.009], [5.291, 2.684, 23.342], [8.792, 4.153, 21.953], [8.798, 1.425, 21.759], [0.042, 5.27, 22.246], [1.795, 6.672, 21.763], [7.043, 0.018, 22.246], [0.166, 2.683, 19.445], [3.542, 3.837, 23.774], [3.074, 9.751, 16.066], [7.041, 5.27, 22.246], [3.542, 0.019, 22.252], [0.053, 8.025, 19.817], [5.407, 5.464, 18.161], [6.857, 6.997, 13.545], [1.818, 4.652, 18.763], [5.166, 8.371, 18.429], [1.795, 9.398, 21.954], [8.794, 7.936, 23.343], [10.495, 0.284, 20.153], [3.542, 6.645, 23.718], [0.043, 1.395, 23.718], [5.29, 4.151, 21.952], [3.632, 5.765, 20.047], [7.043, 9.086, 23.771], [3.649, 2.823, 19.97], [8.584, 5.467, 18.046], [1.431, 6.801, 14.788], [0.475, 9.136, 16.359], [3.846, 2.429, 14.885], [5.445, 2.928, 17.995], [4.471, 4.855, 13.787], [2.536, 8.007, 18.632], [5.232, 6.256, 12.031], [1.741, 7.742, 12.655], [8.622, 2.961, 18.027], [6.804, 9.553, 16.187], [0.527, 1.244, 12.43], [9.193, 0.908, 10.011], [10.329, 7.176, 16.09], [8.886, 6.31, 15.046], [3.379, 6.108, 15.03], [0.725, 6.32, 11.733], [0.482, 6.358, 17.686], [4.682, 7.374, 15.703], [1.258, 9.433, 13.869], [9.89, 10.175, 12.79], [7.198, 8.006, 19.774], [6.052, 8.416, 14.814], [5.762, 1.473, 16.143], [2.071, 2.735, 15.929]]}, "structure_after_r2SCAN": {"cell_angstrom": [10.5, 10.5, 29.0], "elements": "O O O O O O O O O Si O O Si Si O Si Si Si O O O O O O O Si O O O O O Si O O O O O O O O O O Si Si Si O Si O O O Si O O O Si Si O O Si Si Si O Si O Si Si O O Si O Si Si O Hf O O Hf Hf Hf O O Hf Hf O O O O Hf O O O O Hf Hf Hf Hf Hf O O O O Hf Hf O O O Hf O Hf O O O Hf Hf O O Hf O O Hf O Hf O O O Hf Hf O O O O O O Hf O O O O O O O O O O O O O O Ca Zr O O O O Zr O Zr O O O O Zr O Zr Ca Zr", "tags": "0110111011010100010100100010011100100001110011011111110100010000010011112111221212211112112211111122211222221222112122222212122111112212221211111111111111111111111111", "positions_angstrom": [[2.528, 2.356, 7.764], [3.838, 9.192, 8.858], [9.971, 9.183, 10.966], [9.384, 2.866, 5.491], [5.268, 2.375, 12.463], [0.055, 3.633, 11.813], [6.606, 0.029, 10.733], [5.701, 1.542, 8.149], [4.31, 2.225, 10.133], [2.334, 8.77, 9.379], [9.777, 0.232, 5.761], [2.423, 8.259, 10.884], [1.121, 2.605, 8.538], [7.853, 1.056, 10.935], [4.651, 5.591, 5.222], [5.046, 5.304, 8.376], [5.757, 1.38, 6.537], [10.136, 10.099, 9.618], [10.267, 6.33, 7.577], [9.0, -0.29, 17.9], [6.161, 8.542, 7.879], [0.676, 4.146, 8.382], [9.247, 8.104, 13.474], [8.3, 8.687, 6.21], [2.06, 7.514, 8.362], [2.782, 2.344, 6.146], [2.611, 2.529, 12.145], [6.246, 7.569, 5.436], [6.214, 5.723, 7.344], [7.127, 2.401, 10.329], [1.248, 9.986, 9.261], [10.025, 5.136, 11.408], [2.756, 3.814, 5.458], [6.211, 10.37, 6.062], [8.344, 0.72, 12.447], [10.495, 1.789, 7.697], [9.468, 9.701, 8.216], [2.093, 6.323, 6.052], [4.251, 1.66, 5.923], [4.052, 0.171, 11.618], [1.224, 2.123, 10.038], [5.455, 8.41, 10.738], [6.706, 8.83, 6.382], [8.045, 3.649, 6.078], [3.994, 1.804, 11.652], [6.537, 2.925, 14.789], [3.29, 5.213, 6.04], [5.737, 9.535, 13.167], [8.744, 5.662, 12.272], [4.823, 6.625, 9.293], [5.2, 3.041, 13.971], [5.646, 4.144, 9.29], [1.912, -0.368, 17.976], [3.406, 4.173, 16.157], [1.117, 7.121, 7.091], [1.804, 9.558, 15.216], [1.428, 1.684, 5.497], [7.371, 4.934, 5.25], [9.78, 4.975, 8.343], [1.053, 2.36, 11.627], [6.162, 5.963, 5.739], [6.855, 2.518, 6.101], [9.676, 9.382, 6.645], [8.59, 4.231, 7.518], [10.389, 1.69, 6.065], [5.128, 8.254, 9.122], [3.717, 4.89, 7.57], [0.492, 8.458, 6.4], [5.451, 9.817, 11.623], [9.39, 5.187, 9.893], [5.744, 2.51, 9.462], [8.448, 6.674, 13.524], [3.768, 8.598, 23.473], [3.956, 3.736, 18.126], [2.9, 1.893, 17.471], [7.312, 5.016, 19.822], [2.019, 2.198, 23.043], [2.02, 7.447, 23.041], [10.561, 3.801, 17.821], [7.271, 6.158, 23.41], [10.569, 4.958, 19.815], [3.769, 4.783, 21.942], [5.52, 7.446, 23.042], [5.56, -0.129, 17.722], [3.798, 6.995, 13.112], [3.821, -0.275, 19.707], [9.141, 7.712, 17.474], [0.273, -0.467, 21.942], [0.686, 3.388, 16.002], [1.352, 0.59, 15.239], [0.267, 3.348, 23.466], [5.518, 8.913, 21.653], [2.129, 1.17, 19.32], [5.55, 1.136, 19.355], [5.684, 6.324, 19.364], [10.69, 9.062, 18.22], [7.279, 3.689, 18.21], [7.215, -0.256, 19.74], [0.27, 6.159, 23.409], [3.771, 0.908, 23.415], [2.02, 3.662, 21.651], [7.24, 8.982, 18.037], [3.751, 9.151, 17.848], [9.022, 8.917, 21.649], [2.022, 0.936, 21.461], [9.023, 6.188, 21.455], [9.02, 2.196, 23.036], [0.27, 8.6, 23.467], [9.045, 1.172, 19.311], [7.267, 3.347, 23.462], [5.516, 0.934, 21.455], [7.271, 0.907, 23.406], [9.104, 6.364, 19.244], [1.858, 6.057, 19.28], [5.52, 6.185, 21.458], [7.277, 2.302, 19.694], [5.518, 2.197, 23.036], [9.019, 3.665, 21.648], [9.025, 0.937, 21.453], [0.269, 4.782, 21.941], [2.022, 6.184, 21.458], [7.27, -0.47, 21.94], [0.384, 2.206, 19.149], [3.77, 3.35, 23.469], [3.356, 9.307, 15.705], [7.269, 4.782, 21.941], [3.77, -0.468, 21.947], [0.274, 7.548, 19.529], [5.646, 4.997, 17.879], [6.824, 6.909, 13.487], [2.039, 4.175, 18.486], [5.364, 7.946, 18.271], [2.022, 8.911, 21.649], [9.021, 7.449, 23.038], [10.72, -0.184, 19.847], [3.769, 6.157, 23.413], [0.27, 0.908, 23.413], [5.517, 3.663, 21.647], [3.86, 5.302, 19.74], [7.27, 8.598, 23.466], [3.876, 2.351, 19.693], [8.818, 5.002, 17.73], [1.547, 6.429, 14.551], [0.741, 8.675, 16.136], [4.096, 2.034, 14.686], [5.663, 2.462, 17.703], [4.626, 4.551, 13.628], [2.728, 7.553, 18.323], [5.413, 6.004, 11.917], [1.916, 7.424, 12.615], [8.852, 2.479, 17.715], [6.834, 9.043, 15.921], [0.536, 1.04, 12.347], [9.192, 0.892, 10.003], [10.389, 6.766, 15.911], [8.91, 5.958, 14.884], [3.461, 5.699, 14.908], [0.78, 6.1, 11.652], [0.705, 5.886, 17.408], [4.673, 6.89, 15.77], [1.391, 9.114, 13.656], [9.889, 9.973, 12.768], [7.451, 7.52, 19.442], [5.682, 8.176, 14.66], [6.02, 1.07, 15.831], [2.294, 2.302, 15.674]]}, "run_times": ["melt and quench of 2 cells with the learned potential PET-MAD, 64 runs (166 atoms): 1,982 to 6,646 s each on 4 vCPUs (AMD EPYC, Intel Xeon).", "r²SCAN relaxation, 126 runs (166 atoms): 110 to 870 s each on 16 vCPUs (AMD EPYC, Intel Xeon).", "HSE06 single point, 4 runs (166 atoms): 451 to 991 s each on 16 vCPUs (AMD EPYC, Intel Xeon)."]}